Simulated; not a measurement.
{"formula": "TeSO5", "space_group": "P-1", "property": "surface energy and band edges", "of": {"face": "(1 0 1)", "termination": "half a plane of O, with 2 O at 0.31 Å and O at 0.57 Å beneath it as cut"}, "method": {"name": "r²SCAN+rVV10 on a slab", "program": "dft"}, "notes": ["The cut leaves half of one plane on each side, and a face that ends in a whole plane can have very different values.", "The cut breaks no bond between nearest neighbours.", "The slab is bare and stoichiometric. A learned potential (PET-OMat) chose its cut and starting positions, from which r²SCAN+rVV10 relaxed it.", "The values leave out spin–orbit coupling.", "The remaining notes are on the crystal's structure and ground state.", "The gap in r²SCAN+rVV10 is typically 20 to 30% too narrow, by our tests.", "With spin–orbit coupling a gap in r²SCAN+rVV10 is usually too narrow, so it needn't be nearer the real one than the gap without."], "caution": "Some of these results are doubtful; see the notes after them.", "structure": {"cell": {"a": 8.175, "b": 8.328, "c": 11.792, "alpha": 82.3, "beta": 71.02, "gamma": 81.26}, "sites": [["Te", "2i", 0.0516, 0.2233, 0.2242], ["Te", "2i", 0.0714, 0.8195, 0.1577], ["Te", "2i", 0.4039, 0.2533, 0.3458], ["Te", "2i", 0.4321, 0.6904, 0.2626], ["S", "2i", 0.1869, 0.3448, 0.601], ["S", "2i", 0.2234, 0.8304, 0.5237], ["S", "2i", 0.2468, 0.388, 0.9565], ["S", "2i", 0.3087, 0.8962, 0.8799], ["O", "2i", 0.0293, 0.8614, 0.5887], ["O", "2i", 0.0819, 0.4856, 0.6545], ["O", "2i", 0.1108, 0.1892, 0.6717], ["O", "2i", 0.1246, 0.9221, 0.8781], ["O", "2i", 0.1403, -0.0041, 0.2154], ["O", "2i", 0.1725, 0.3394, 0.4757], ["O", "2i", 0.1711, 0.5264, 0.0252], ["O", "2i", 0.1991, 0.2313, 0.0376], ["O", "2i", 0.2009, 0.3832, 0.8478], ["O", "2i", 0.2284, 0.6719, 0.2203], ["O", "2i", 0.2583, 0.2749, 0.2438], ["O", "2i", 0.2417, 0.7012, 0.4413], ["O", "2i", 0.2905, 0.9751, 0.4521], ["O", "2i", 0.304, 0.878, 0.0087], ["O", "2i", 0.3024, 0.769, 0.6184], ["O", "2i", 0.3727, 0.3243, 0.5869], ["O", "2i", 0.3914, 0.7377, 0.8286], ["O", "2i", 0.4085, 0.0259, 0.8118], ["O", "2i", 0.446, 0.3749, 0.917], ["O", "2i", 0.4547, 0.4713, 0.3196]], "relaxed_in": "r²SCAN+rVV10", "starting_structure": "a calculated one from the Materials Project", "slab": {"atoms": 112, "thickness_A": 15.0, "surface_cell": {"a": 8.33, "b": 11.97, "gamma": 88.4}}}, "values": {"surface_energy_J_per_m2": null, "ionisation_energy_eV": null, "electron_affinity_eV": null}, "ground_state": {"method": "r²SCAN+rVV10", "program": "dft", "energy_above_hull_meV_per_atom": 0, "magnetic_order": "none"}, "notes_on_the_results": {"notes": ["More than 3.5 Å below the face, neighbouring atoms move 0.5 Å against each other as the slab relaxes, so it may no longer be a piece of this crystal. So its figures are unreliable, and none is given as a value.", "The remaining notes are on the crystal's structure and ground state.", "The ground state's band edges weren't searched for again with spin–orbit coupling, so its gap with that may be too wide."], "on_the_method": {"known_error": "None applies, since it gives no value."}}, "run_times": {"this_property": ["The learned potential PET-OMat, first guess at the structure, which DFT may not use (56 atoms): 19 s on 4 vCPUs (AMD EPYC).", "The learned potential PET-OMat, screening and relaxations of candidate slabs, 4 runs: from 3.8 min (at most 128 atoms, 1 face) to 24 min (at most 128 atoms, 12 faces) on 16 vCPUs (AMD EPYC), summing to 43 min.", "r²SCAN+rVV10 relaxation in a fixed cell, 6 runs (4 k-points, cell with vacuum): from 39 s (56 atoms, 8 steps) to 2.8 min (168 atoms, 11 steps) on 16 vCPUs (AMD EPYC), summing to 11 min.", "r²SCAN+rVV10 single point, 11 runs: from 12 s (56 atoms, 18 k-points) to 62 s (168 atoms, 6 k-points, cell with vacuum) on 16 vCPUs (AMD EPYC), summing to 5.1 min.", "r²SCAN+rVV10 single point with band energies, 4 runs: from 9 s (56 atoms, 12 k-points, bands at 1 k-point) to 1.9 min (168 atoms, 6 k-points, bands at 17 k-points, cell with vacuum) on 16 vCPUs (AMD EPYC), summing to 3.7 min.", "HSE06 single point with band energies (56 atoms, 12 k-points, bands at 4 k-points): 44 s on 32 vCPUs (AMD EPYC).", "HSE06 single point (112 atoms, 4 k-points, cell with vacuum): 6.1 h on 32 vCPUs (AMD EPYC).", "HSE06 single point (56 atoms, 4 k-points, cell with vacuum): 18 min on 16 vCPUs (AMD EPYC).", "Together these used 217 vCPU-hours.", "These runs were for 4 cuts of its faces together."]}}